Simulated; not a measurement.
{"formula": "C26H20N4O18Tb2", "space_group": "P-1", "property": "surface energy and band edges", "of": {"face": "(0 0 1)", "termination": "O (out of HO), with HN (out of H2N) at 0.70 Å, H (out of H2N) at 0.94 Å, C at 1.05 Å, C at 1.19 Å, H (out of HO) at 1.61 Å and C at 1.85 Å beneath it as cut"}, "method": {"name": "r²SCAN+rVV10 on a slab, with HSE06 for the band edges that are marked so", "program": "our DFT code", "known_error": "In our tests on ten faces, ionisation energies were on average 0.4 eV off in HSE06 and 0.8 in r²SCAN, and up to 1.1 and 1.7 too low (MgO), and seven faces' affinities 0.3 and 0.4 eV off on average, and up to 0.9 and 1.2; the surface energy is untested."}, "notes": ["The band edges are the crystal's own, and leave out the face's states in the gap.", "The cut isn't flat, but goes round some atoms.", "The cut breaks 2.6 Tb–O (2.35 Å) bonds per nm², for the two new faces together.", "The band edges leave out the 4f levels of Tb, which may really lie in the gap and set the ionisation energy or the affinity.", "The slab is bare and stoichiometric. A learned potential (PET-OMat) chose its cut and starting positions, from which r²SCAN+rVV10 relaxed it, with its middle held. A reconstruction may have been missed.", "The remaining notes are on the crystal's structure and ground state.", "Tb is calculated as trivalent, with its 4f electrons held in the core, so their moment and levels are left out. Its PAW file is pslibrary's, regenerated with an added f projector that was set by agreement with VASP.", "Tb's filled 4f level can really lie above the anions' bands, and narrow the gap greatly.", "The gap in r²SCAN+rVV10 is usually too narrow, unless a real 4f level lies inside it."], "caution": "Some of these results are doubtful; see the notes after them.", "values": {"surface_energy_J_per_m2": 0.31, "ionisation_energy_eV": 7.02, "electron_affinity_eV": 3.58, "ionisation_energy_hse06_eV": 7.65, "electron_affinity_hse06_eV": 3.23, "gap_at_face_eV": 2.37, "filled_surface_states_above_valence_top_eV": 1.07, "tensile_surface_stress_averaged_over_directions_N_per_m": 0.2, "outer_atoms_move_out_from_slab_middle_A": {"O": -1.08}}, "structure": {"cell": {"a": 8.231, "b": 9.695, "c": 9.79, "alpha": 101.66, "beta": 108.87, "gamma": 101.38}, "sites": [["N", "2i", 0.1344, 0.3326, 0.0051], ["N", "2i", 0.2678, 0.0587, 0.3441], ["H", "2i", 0.0557, 0.1208, 0.0129], ["H", "2i", 0.1467, 0.0188, 0.4917], ["H", "2i", 0.2064, 0.5398, 0.9819], ["H", "2i", 0.2173, 0.6457, 0.2163], ["H", "2i", 0.2541, 0.5975, 0.6902], ["H", "2i", 0.279, 0.7645, 0.774], ["H", "2i", 0.3498, 0.8216, 0.0944], ["H", "2i", 0.3773, 0.4653, 0.8216], ["H", "2i", 0.3788, 0.2035, 0.752], ["H", "2i", 0.3832, 0.0885, 0.1908], ["Tb", "2i", 0.0967, 0.3487, 0.3299], ["C", "2i", 0.0804, 0.7167, 0.429], ["C", "2i", 0.1324, 0.1901, 0.9685], ["C", "2i", 0.1726, 0.818, 0.3621], ["C", "2i", 0.191, 0.9671, 0.4073], ["C", "2i", 0.2075, 0.9805, 0.8344], ["C", "2i", 0.2204, 0.1413, 0.8783], ["C", "2i", 0.2207, 0.4306, 0.9532], ["C", "2i", 0.233, 0.7625, 0.2511], ["C", "2i", 0.311, 0.3859, 0.8637], ["C", "2i", 0.3125, 0.2407, 0.8254], ["C", "2i", 0.306, 0.8585, 0.1848], ["C", "2i", 0.3232, 0.0062, 0.2332], ["C", "2i", 0.4879, 0.5059, 0.576], ["O", "2i", 0.01, 0.7704, 0.5151], ["O", "2i", 0.0452, 0.3749, 0.0873], ["O", "2i", 0.0652, 0.8931, 0.8256], ["O", "2i", 0.0778, 0.5842, 0.3932], ["O", "2i", 0.2146, 0.6603, 0.7567], ["O", "2i", 0.2911, 0.2, 0.3898], ["O", "2i", 0.329, 0.4755, 0.5696], ["O", "2i", 0.3351, 0.9455, 0.8093], ["O", "2i", 0.3737, 0.4555, 0.3076]], "relaxed_in": "r²SCAN+rVV10", "starting_structure": "a measured one from the Crystallography Open Database", "slab": {"atoms": 210, "thickness_A": 26.6, "surface_cell": {"a": 8.23, "b": 9.69, "gamma": 101.4}}}, "ground_state": {"method": "r²SCAN+rVV10", "program": "our DFT code", "energy_above_hull_meV_per_atom": 280, "magnetic_order_without_4f_moments": "none"}, "notes_on_the_results": {"notes": ["Relaxing moves H atoms by up to 1.9 Å, so the values are of a face that has rearranged, and may no longer end as it was cut."]}, "run_times": {"this_property": ["The learned potential PET-OMat, first guess at the structure, which DFT may not use (70 atoms): 43 s on 4 vCPUs (AMD EPYC).", "The learned potential PET-OMat, screening and relaxations of candidate slabs, 6 runs: from 8 s (at most 128 atoms) to 30 min (at most 200 atoms, 9 faces) on 16 vCPUs, summing to 45 min.", "Our DFT code, r²SCAN+rVV10 relaxation in a fixed cell, 6 runs (4 k-points, cell with vacuum): from 2.1 min (140 atoms, 13 steps) to 5.3 min (210 atoms, 9 steps) on 16 vCPUs (Intel Xeon), summing to 21 min.", "Our DFT code, r²SCAN+rVV10 single point, 12 runs: from 22 s (70 atoms, 3×3×3 k-mesh) to 2.4 min (210 atoms, 6 k-points, cell with vacuum) on 16 vCPUs, summing to 11 min.", "Our DFT code, r²SCAN+rVV10 single point with band energies, 5 runs: from 6 s (70 atoms, 12 k-points, bands at 1 k-point) to 3.3 min (210 atoms, 9 k-points, bands at 17 k-points, cell with vacuum) on 16 vCPUs, summing to 9.6 min.", "Our DFT code, HSE06 single point with band energies (70 atoms, 12 k-points, bands at 3 k-points): 5.6 min on 32 vCPUs (Intel Xeon).", "Our DFT code, HSE06 single point, 3 runs (140 atoms, 4 k-points, cell with vacuum): 2.9 to 4.4 h each on 32 vCPUs (Intel Xeon), summing to 11 h.", "Together these used 388 vCPU-hours.", "These runs were for 3 cuts of its faces together."]}}